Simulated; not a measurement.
{"formula": "Rb3AcU2Te6", "space_group": "C2/m", "property": "magnetic ground state among collinear orders", "method": {"name": "r²SCAN+rVV10", "program": "dft", "known_error": "On compounds of Ce, Yb and the actinides in our tests, it told rightly whether a magnet has a net moment or is an antiferromagnet in 29 of 41, and gave moments to 30 of 43 that have no magnetic order."}, "notes": ["The moments are spins alone, and a site's is that within a sphere whose radius is about 0.4 of its atom's shortest bond.", "A label such as Te2 counts that element's sites, in the structure's order.", "The values with spin–orbit coupling rest on a further run, with no atom moved and the spins started along c. All the others leave it out. A small change in an actinide's spin doesn't show that the coupling matters little.", "A partly filled 5f shell has several states in r²SCAN, and a calculation can end in one that is up to 0.1 eV per atom above the lowest, with another gap and another ranking of the magnetic orders.", "The moments on uranium are the spins alone, without the orbital moment, which opposes the spin and is usually as large or larger. The real moments on uranium, and their order, may be quite different, or they may vanish.", "The ground state's two gaps alone don't show whether spin–orbit coupling has inverted the bands.", "With spin–orbit coupling a gap in r²SCAN+rVV10 is usually too narrow, unless the bands are inverted, so it needn't be nearer the real one than the gap without."], "caution": "Some of these results are doubtful; see the notes after them.", "structure": {"cell": {"a": 8.148, "b": 14.113, "c": 8.869, "beta": 107.86}, "sites": [["Rb", "2a", 0, 0, 0], ["Rb", "4g", 0, 0.3365, 0], ["Ac", "2d", 0, 0.5, 0.5], ["U", "4h", 0, 0.1671, 0.5], ["Te", "4i", 0.2255, 0, 0.7099], ["Te", "8j", 0.2428, 0.3278, 0.7111]], "relaxed_in": "r²SCAN+rVV10", "starting_structure": "a calculated one from the Alexandria database"}, "values": {"magnetic_order": "ferromagnetic", "kind_of_order_is_decided_in_this_method": false, "net_moment_μB_per_formula_unit": 6.0, "magnetisation_T": 0.14, "site_moments_μB": {"U": 2.85, "Te2": -0.03}, "with_spin_orbit": {"sizes_of_spin_moments_μB": {"U": 2.72}, "net_spin_moment_μB_per_formula_unit": 5.78}, "without_it_on_the_same_k_points": {"sizes_of_spin_moments_μB": {"U": 2.85}, "net_spin_moment_μB_per_formula_unit": 6.0}, "list_of_orders": [{"order": "parallel spins", "energy_meV_per_magnetic_atom": 0}, {"order": "spins opposed in none of the U–U pairs at 4.70 Å, none at 4.72 Å and all at 8.86 Å", "energy_meV_per_magnetic_atom": 0.1}, {"order": "spins opposed in none of the U–U pairs at 4.70 Å, all at 4.72 Å and none at 8.86 Å", "energy_meV_per_magnetic_atom": 2.4}, {"order": "spins opposed in half of the U–U pairs at 4.70 Å, none at 4.72 Å and half at 8.86 Å", "energy_meV_per_magnetic_atom": 2.5}, {"order": "spins opposed in all of the U–U pairs at 4.70 Å, none at 4.72 Å and all at 8.86 Å", "energy_meV_per_magnetic_atom": 4.2}]}, "ground_state": {"method": "r²SCAN+rVV10", "program": "dft", "energy_above_hull_meV_per_atom": 4}, "notes_on_the_results": {"notes": ["By their coarse meshes of k-points, the list's energies can be several meV off.", "The magnetic order is undecided, since the lowest states are too close to rank with confidence. One of them has opposed spins and no net moment, and the values are for another.", "This is the lowest state found from 11 collinear starts. The list's distances and energies, per U, are from rougher runs with fewer k-points, on the structure relaxed from parallel spins. With the full k-points, and relaxed only where that promised a gain, the best other state lies 0.1 meV per U higher. The gap depends on the order: in r²SCAN+rVV10 and on the same k-points, another state, with opposed spins and no net moment, has a gap that is 0.09 eV wider. In the rougher runs, an opposed order at +2.7 meV per U has a gap in r²SCAN+rVV10 that is 0.15 eV wider than parallel spins'. The list leaves out further states, from +2.7 up.", "In r²SCAN+rVV10, a gap as narrow as this crystal's is often half the real one, or less.", "A run with spin–orbit coupling can settle in several states, so it was started both afresh and from the saved density of a run without the coupling. The start from the density gives the values with the coupling, since it ended 17 meV per uranium atom below the fresh start, which had a gap of 0.22 eV. These starts can't rule out a still lower state. Each run that read the density was on the DFT code, and its time includes a repeat of the run that saved it."]}}